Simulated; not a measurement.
{"formula": "InS", "space_group": "C2/m", "property": "orbital make-up of the electronic states", "method": {"name": "r²SCAN+rVV10, with Löwdin's projections of the states", "program": "our DFT code", "known_error": "In our tests on 61 crystals, our DFT code and VASP agreed within 0.05 eV on a centre and 1 point on a share nine times in ten, but another choice of orbitals often changes a share by 10 to 60% of itself, and typically moves a centre by 0.1 eV, or by 0.3 for an early metal's d and 0.7 for a metal's p."}, "notes": ["Our DFT code projects the states on free atoms' orbitals, made orthogonal by Löwdin's method, and our own script averages over energy, so counts and shares are approximate.", "A shell's centre is the mean energy of the middle 80% of its filled states, over all its element's atoms, and its marks are the means around their 10% and 90% points. Its count includes its share of the bonds, so a formally empty shell has one too.", "Energies are from the valence-band top, and states are counted down to −17 eV. A shell may have gaps between its marks, so its centre is a mean and needn't be a level. Weight in a distant band can pull a mark far out, and the centre too.", "The shares of the highest filled and the lowest empty state are means over any states that are degenerate with them. Those within 0.3 eV can differ, since a flatter band nearby can outweigh that state.", "The rest of the states lies in shells that aren't named, such as most elements' outer s, or in no orbital, as between the atoms.", "These states are calculated without spin–orbit coupling, which would split In 5p.", "The remaining notes are on the crystal's structure and ground state.", "The gap in r²SCAN+rVV10 is typically 20 to 30% too narrow, by our tests."], "structure": {"cell": {"a": 11.594, "b": 3.958, "c": 4.374, "beta": 110.69}, "sites": [["In", "4i", 0.1166, 0, 0.4802], ["S", "4i", 0.3429, 0, 0.8473]], "relaxed_in": "r²SCAN+rVV10", "starting_structure": "a calculated one from the Alexandria database"}, "values": {"filled_shells": {"In 5s": {"electrons_per_atom": 1.1, "centre_eV": -5.19, "lower_mark_eV": -9.9, "upper_mark_eV": -1.7}, "In 5p": {"electrons_per_atom": 1.6, "centre_eV": null, "lower_mark_eV": null, "upper_mark_eV": -1.2}, "S 3p": {"electrons_per_atom": 4.6, "centre_eV": -2.76, "lower_mark_eV": -5.5, "upper_mark_eV": -1.1}}, "shares_within_0.3_eV_of_the_valence_band_top_percent": {"S 3p": 68, "In 5p": 16, "In 5s": 12, "the rest": 3}, "shares_within_0.3_eV_of_the_conduction_band_bottom_percent": {"In 5s": 51, "S 3p": 27, "In 5p": 10, "the rest": 11}, "shares_of_the_highest_filled_state_percent": {"S 3p": 71, "In 5p": 15, "In 5s": 11, "the rest": 3}, "shares_of_the_lowest_empty_state_percent": {"In 5s": 51, "S 3p": 26, "In 5p": 10, "the rest": 12}}, "ground_state": {"method": "r²SCAN+rVV10", "program": "our DFT code", "energy_above_hull_meV_per_atom": 11, "magnetic_order": "none"}, "notes_on_the_results": {"notes": ["Part of In 5p lies far down, among the s bands, which pull its lower mark down to −13.0 eV, and can pull its centre too, which comes out at −4.74 eV, so neither is given as a value.", "The remaining notes are on the crystal's structure and ground state.", "The crystal lies 11 meV per atom above another structure of this formula, a measured one (COD 1540925) in space group Pnnm."]}, "run_times": {"this_property": ["Our DFT code, r²SCAN+rVV10 single point with density of states (4 atoms, 294 k-points, 3,150-point k-mesh for the density of states): 11 s on 16 vCPUs (AMD EPYC)."]}}